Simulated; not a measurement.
{"title": "A matched pair for the selective deposition of Ru: Ru(tmm)(CO)₃, with Hhfac as the inhibitor, on TiN(100) and on SiO₂", "precursor": "Ru(tmm)(CO)₃ [tricarbonyl(trimethylenemethane)ruthenium]", "inhibitor": "Hhfac [hexafluoroacetylacetone (enol)]", "co-reactant": "H₂ [hydrogen]", "series": ["Selective deposition: each precursor, after Hhfac [hexafluoroacetylacetone (enol)], on two surfaces. The first is bare TiN(100), and the second is amorphous SiO₂ with 4.1 OH per nm²", "Selective deposition: Ru(tmm)(CO)₃ [tricarbonyl(trimethylenemethane)ruthenium], after each inhibitor, on two surfaces. The first is bare TiN(100), and the second is amorphous SiO₂ with 4.1 OH per nm²"], "method": "Plane-wave PAW DFT, on periodic slabs. Learned potentials quenched any glass and proposed the poses and paths, and r²SCAN+rVV10 refined the lowest, so it gives the structures, bond lengths and charges. The other functionals' energies are single points on those structures, with hybrids only where the slab has a gap. A lower pose or path may exist, and only a few sorts of first reaction were searched. On a layer those were up to three sorts at what is left of the surface, and one attack on the inhibitor.", "known_errors": "Such calculations failed our test of whether they predict a measured selectivity. A kinetic rule, which we fixed beforehand, turned their energies into a call of growth on one surface, on the other, or with no selectivity. It was right for 22 of 50 published cases (44%), where always saying “no selectivity” is right for 25. Of the 25 selective cases it got 6 and had 3 backwards, and it called 9 of the other 25 selective. Where all the functionals agreed it was right for 19 of 38. On 24 further cases it got 11, as does that same guess. This tests the slabs, the energies and that rule together, and says nothing of any one energy's accuracy. The simpler comparisons of rates that are given here weren't tested themselves, and neither they nor the methods' agreement should be read as a forecast of whether or where a film grows. Each surface is one small, ideal patch, which is taken to stay as it is. A rate is that of the most reactive site that was found, however scarce, so a face with few such sites can seem as reactive as one with many. Steps, grain boundaries, dirt, later reactions, the precursor's decomposition in the gas and the growth of nuclei are left out, so a ratio of first steps' rates isn't a film's selectivity. This method's transition states missed our check against measurements: r²SCAN+rVV10 put 18 of 19, mostly of small molecules on silicon and metals, lower against the gas than experiments do, and was off by 0.38 eV on average (76% of their mean size, or 3.7 decades in a rate at 250 °C), and rev-vdW-DF2 by 0.30 eV (59%). A second check judged r²SCAN+rVV10's mean errors by pass marks that we fixed beforehand. Its measurements are mostly of small molecules, and its desorptions mostly of weakly bound ones, near 200 K. The 55 free-energy barriers to desorption from metals were 22% off, mostly too high, which passes, but is no better than guessing one value for all (rev-vdW-DF2 was 30% off, mostly too low, and misses). Without Au and Ag r²SCAN+rVV10's error is 32%, which would miss. The 31 on bare oxides and graphite were 18% off, which passes (rev-vdW-DF2 was 29% off, and misses). The 20 prefactors of desorption were 1.5 decades off, mostly too high, which only just passes, but is no better than guessing one value for all. The 16 free-energy barriers to a first reaction on metals were 26% off, mostly too low, which misses (rev-vdW-DF2 was 26% off, mostly too low, and misses). The 14 free-energy barriers to a layer's decomposition on metals were 51% off, mostly too high, which misses, and is no better than guessing one value for all (rev-vdW-DF2 was 50% off, and misses). The worst was four times too high, in a perfect layer that left its fragments no free site, and 3 more layers gave no value. The 10 chances that a precursor reacts at a collision were 4.2 decades off, too high in 8, which misses, and is no better than guessing one value for all (rev-vdW-DF2 was 4.0 decades off, too high in 8, and misses). About half of those references are our estimates from the dose that saturates a face, whereas the calculation is for its best site. The 12 chances that H₂ or CH₄ reacts at a collision with a metal were 1.6 decades off, too high in 12, which passes (rev-vdW-DF2 was 1.0 decades off, too high in 10, and passes). The 43 full layers' densities were 27% off, which misses. On metals the outcome was right for 42 of 43 molecules that react on heating, and 18 of 27 that leave whole, which misses. Another 5 of its slowest cases hadn't ended. No rate was checked for a precursor of Mo, Ru or Hf, on a native oxide, or for any precursor on a layer. The SiO₂ slab isn't in its lowest form. The values here count from the slab as it was prepared, unless they say otherwise.", "definitions": "Energies are electronic ones, in eV, with no zero-point term. A binding energy, a top and a reaction energy count from the surface and the molecule apart, and are negative where they lie lower. A reaction's top is its highest saddle, or what stands in for one, and its products may lie higher still. Its barrier is that top above the whole molecule's bound state, as it's given. No barrier was searched between that state and the gas or a path's start, so the desorption barrier is taken as the binding's size. A reaction's values are those of the site where its path was followed, and its product may lie lower at another. A table of the fastest reaction's rates takes each method's own fastest at each temperature. But on a layer each reaction's way in from the gas was followed too, and gives the top where it's the harder step. A layer's loss counts from the intact layer, with any co-reactant apart. It's that of one of the better-held molecules, so a weaker one may go sooner, and the last ones later. A method that has no value for it is given r²SCAN+rVV10's in the fates. Those and the uptakes are a freshly dosed layer's, before any co-reactant. A star marks what is bound to the surface, and ·H a molecule or ligand that has taken up a hydrogen.", "rates": {"about": "Rates are by transition-state theory, from each named method's energies on r²SCAN+rVV10's structures, with a value for each temperature. The spread is the range of the methods' logarithms. rev-vdW-DF2 and optB88-vdW are close kin, so their agreement shows little. Gases are ideal, with their translation, rigid rotation, symmetry number and spin. Calculated vibrations are r²SCAN+rVV10's harmonic ones, of the whole molecule and of the surface's light atoms that it engages. A small imaginary one counts as real, and any under 50 cm⁻¹ is raised to that. Estimated vibrations come from a rule of ours, which turns a gas's rigid motions into soft vibrations and is fitted to calculated ones, so their prefactors are only typical ones. On 919 calculated states, most of them outside that fit, it misses the free energy's thermal part by 12% on average (about 13-fold in a rate at 280 °C), and by far more with bulky ligands, so it's shifted to match a like calculated state where there is one. For a bulky precursor that is bonded or reacting on an insulator's layer, that shift instead comes from fits of ours to how tightly its structure is held, made on about 4,000 calculated states. With each face left out in turn, they miss those states' thermal part by 5% on average (about threefold in a rate at 250 °C). They're less sure in the most crowded states, and at a top that is no saddle. On a conductor's layer the same fits are used, and are less sure, since they were made on insulators. They're corrected there by half of their mean miss on the clean face, for that precursor or else for others. Every site is taken to cover 0.2 nm², to match the calculated one, to ignore its neighbours and to trap each molecule that strikes it while it's empty. Desorption follows from that by detailed balance. “At once” marks a constant over kT/h, about 10¹³ s⁻¹, where this theory fails and no spread is given. A reaction's rate is how fast an unreacted site is converted for good, if that were its only reaction. A product can fall back until its by-product leaves, or until a further step uses it up, which is assumed to take a second. Only the time that a site spends unreacted is counted, so a rate can exceed that step's. A layer's group that leaves as a molecule counts as lost only once it's in the gas. An H atom that splits off an arriving molecule on a metal is assumed not to return. The rate includes the wait for a molecule, so it can't exceed the collisions, and methods that all reach that limit may still differ on the barrier. Tunnelling, other conformers and a weakly bound molecule's free gliding are left out, so the spread isn't the whole error. These are single steps on an ideal face, and not rates of growth.", "celsius": [150, 250, 350], "pressures_Pa": {"precursor": 10, "inhibitor": 100, "co-reactant": 100}}, "surfaces": {"TiN(100)": {"is": "bare TiN(100)", "work_function_eV": {"r²SCAN+rVV10": 2.79}}, "SiO₂": {"is": "amorphous SiO₂ with 4.1 OH per nm²", "note": "This is one patch of 1.5 nm² of one glass, whose sites differ from each other and from other patches'. It has strained small rings, and hollows about 5 Å deep.", "its_form_here": "These are the values of another form of the surface, 0.02 eV below the prepared one in r²SCAN+rVV10, to which it relaxed once a molecule was taken off.", "slab's_band_edges_from_the_vacuum_eV": {"r²SCAN+rVV10": {"highest_filled": -7.92, "lowest_empty": -1.73}, "HSE06-D3(BJ)": {"highest_filled": -8.86, "lowest_empty": -1.55}}}}, "precursor_on_the_clean_surfaces": {"TiN(100)": {"cell": "1.16 nm², 104 atoms before the gas, 3×3 k-points and 540 eV", "whole_molecule": {"held_by": "2 bonds between its C and the face's Ti and 3 bonds between its O and the face's Ti", "shortest_distances_Å": {"its C to the face's Ti": 2.13, "its O to the face's Ti": 2.13}, "its_most_stretched_bond": "C–O, by 8%", "bader_charge_of_the_bound_molecule_e": -1.15, "binding_energy_eV": {"r²SCAN+rVV10": -1.53, "rev-vdW-DF2": -1.04, "optB88-vdW": -1.26, "spread": "0.49 eV (32%)"}, "vibrations": "calculated", "desorption": {"log10_prefactor_per_second_at_250_C": 19.3, "log10_rate_constant_per_second": {"r²SCAN+rVV10": [1.7, 7.4], "rev-vdW-DF2": [7.6, 9.9, 11.4], "optB88-vdW": [5.0, 7.8, 9.6]}}}, "fastest_reaction_by_r²SCAN+rVV10_at_250_C": {"equation": "Ru(tmm)(CO)₃ → Ru(tmm)(CO)₂* + CO*", "doubts": ["Some of these results are doubtful; see the notes after them."], "sort": "scission of its Ru–CO bond", "lengths_at_its_top_Å": {"Ru–C, parting": 2.74}, "bader_charge_of_the_gas's_atoms_at_its_end_e": -1.15, "reaction_energy_eV": {"r²SCAN+rVV10": -1.75, "rev-vdW-DF2": -1.32, "optB88-vdW": -1.57, "spread": "0.43 eV (25%)"}, "vibrations": "calculated", "log10_prefactor_per_second_at_250_C": 13.1, "notes_on_the_results": {"doubts": ["By r²SCAN+rVV10 at 250 °C its product mostly falls back, so its rate rests on the assumed further step, and would be higher if that is quicker, as when its parts move apart on the metal or one of them desorbs.", "Its reaction energy is that of a lower form of the product, to which no way was calculated."]}}, "other_reactions": [{"equation": "Ru(tmm)(CO)₃ → RuC₇H₆O₃*, with new covalent bonds", "r²SCAN+rVV10": {"reaction_energy_eV": -1.32}, "notes_on_the_results": {"doubts": ["At 250 °C its product mostly falls back."]}}, {"equation": "Ru(tmm)(CO)₃ → C₇H₅O₃Ru* + H*, by C–H scission, with the H going to the face's N", "r²SCAN+rVV10": {"reaction_energy_eV": 0.11}, "notes_on_the_results": {"doubts": ["At 250 °C its product mostly falls back."]}}]}, "SiO₂": {"cell": "1.45 nm², 101 atoms before the gas, 1×1 k-points and 540 eV", "whole_molecule": {"held_by": "1 hydrogen bond between its O and the face's H", "shortest_distances_Å": {"its O to the face's H": 2.04}, "bader_charge_of_the_bound_molecule_e": 0.04, "binding_energy_eV": {"r²SCAN+rVV10": -0.86, "rev-vdW-DF2": -0.73, "optB88-vdW": -1.06, "HSE06-D3(BJ)": -0.93, "ωB97M-V": -0.89, "spread": "0.33 eV (38%)"}, "vibrations": "calculated", "desorption": {"log10_prefactor_per_second_at_250_C": 17.6, "log10_rate_constant_per_second": {"r²SCAN+rVV10": [8.8, 10.5, 11.6], "rev-vdW-DF2": [10.3, 11.7, 12.7], "optB88-vdW": [6.3, 8.5, 9.9], "HSE06-D3(BJ)": [7.9, 9.8, 11.0], "ωB97M-V": [8.4, 10.2, 11.4], "spread": [4.0, 3.2, 2.8]}}}, "fastest_reaction_by_r²SCAN+rVV10_at_250_C": {"equation": "O–H* + Ru(tmm)(CO)₃ → O–Ru(CO)₃(tmm·H)*", "doubts": ["Some of these results are doubtful; see the notes after them."], "sort": "addition of the face's O–H to its tmm ligand and its Ru", "lengths_at_its_top_Å": {"O–H, parting": 1.51, "H–C, forming": 1.3, "Ru–O, forming": 3.41}, "bader_charge_of_the_gas's_atoms_at_its_end_e": 0.73, "reaction_energy_eV": {"r²SCAN+rVV10": -1.23, "rev-vdW-DF2": -1.05, "optB88-vdW": -1.39, "HSE06-D3(BJ)": -1.19, "ωB97M-V": -1.33, "spread": "0.34 eV (28%)"}, "vibrations": "calculated", "log10_prefactor_per_second_at_250_C": 12.0, "notes_on_the_results": {"doubts": ["By r²SCAN+rVV10 at 250 °C its product mostly falls back, so its rate rests on the assumed further step, and would be higher if that is quicker.", "Its reaction energy is that of a lower form of the product, to which no way was calculated."]}}, "other_reactions": [{"equation": "Ru(tmm)(CO)₃ → Ru(tmm)(CO)₂* + CO", "doubts": ["Some of these results are doubtful; see the notes after them."], "r²SCAN+rVV10": {"reaction_energy_with_the_by_product_in_the_gas_eV": 0.93}, "notes_on_the_results": {"doubts": ["Its saddle is very loose, or another motion's."]}}]}}, "inhibitor_on_the_clean_surfaces": {"TiN(100)": {"cell": "1.16 nm², 104 atoms before the gas, 3×3 k-points and 570 eV", "whole_molecule": {"held_by": "2 bonds between its O and the face's Ti and 1 bond between its C and the face's Ti", "shortest_distances_Å": {"its O to the face's Ti": 2.01, "its C to the face's Ti": 2.32}, "its_most_stretched_bond": "C–O, by 12%", "bader_charge_of_the_bound_molecule_e": -1.39, "binding_energy_eV": {"r²SCAN+rVV10": -3.35, "rev-vdW-DF2": -2.72, "optB88-vdW": -3.03, "spread": "0.63 eV (19%)"}, "vibrations": "calculated", "desorption": {"log10_prefactor_per_second_at_250_C": 19.3, "log10_rate_constant_per_second": {"r²SCAN+rVV10": [-19.8, -12.3, -7.3], "rev-vdW-DF2": [-12.3, -6.2, -2.2], "optB88-vdW": [-16.1, -9.3, -4.7], "spread": [7.5, 6.1]}}}, "fastest_reaction_by_r²SCAN+rVV10_at_250_C": {"equation": "Hhfac → hfac* + H*, by O–H scission, with the H going to the face's N", "doubts": ["Some of these results are doubtful; see the notes after them."], "sort": "scission of its O–H bond at the face's N", "lengths_at_its_top_Å": {"O–H, parting": 1.22, "H–N, forming": 1.27}, "bader_charge_of_the_gas's_atoms_at_its_end_e": -1.34, "vibrations": "calculated", "log10_prefactor_per_second_at_250_C": 11.9, "notes_on_the_results": {"doubts": ["By r²SCAN+rVV10 at 250 °C its H could return within a second, so its rate holds only if that H is carried off."]}}}, "SiO₂": {"cell": "1.45 nm², 101 atoms before the gas, 1×1 k-points and 570 eV", "whole_molecule": {"held_by": "1 hydrogen bond between its O and the face's H", "shortest_distances_Å": {"its O to the face's H": 1.84}, "bader_charge_of_the_bound_molecule_e": 0.0, "binding_energy_eV": {"r²SCAN+rVV10": -0.92, "rev-vdW-DF2": -0.8, "optB88-vdW": -1.08, "HSE06-D3(BJ)": -0.84, "ωB97M-V": -0.91, "spread": "0.28 eV (30%)"}, "vibrations": "calculated", "desorption": {"log10_prefactor_per_second_at_250_C": 18.2, "log10_rate_constant_per_second": {"r²SCAN+rVV10": [8.7, 10.5, 11.8], "rev-vdW-DF2": [10.1, 11.7, 12.7], "optB88-vdW": [6.8, 9.0, 10.5], "HSE06-D3(BJ)": [9.7, 11.3, 12.4], "ωB97M-V": [8.8, 10.6, 11.8], "spread": [3.3, 2.7, 2.2]}}}, "fastest_reaction_by_r²SCAN+rVV10_at_250_C": {"equation": "OH* + Hhfac → hfac* + H₂O", "sort": "condensation of its O–H with the face's O–H group", "lengths_at_its_top_Å": {"O–H, parting": 1.34, "Si–O, parting": 1.76, "H–O, forming": 1.1, "Si–O, forming": 2.14}, "reaction_energy_with_the_by_product_in_the_gas_eV": {"r²SCAN+rVV10": 0.0, "rev-vdW-DF2": 0.1, "optB88-vdW": -0.19, "HSE06-D3(BJ)": 0.01, "ωB97M-V": -0.12, "spread": "0.29 eV"}, "desorption_barrier_of_the_by_product_eV": {"r²SCAN+rVV10": 0.39, "rev-vdW-DF2": 0.31, "optB88-vdW": 0.36, "HSE06-D3(BJ)": 0.31, "ωB97M-V": 0.35, "spread": "0.08 eV (21%)"}, "vibrations": "calculated", "log10_prefactor_per_second_at_250_C": 10.7}, "other_reactions": [{"equation": "Hhfac → hfac* + H*, by O–H scission, opening one of the face's Si–O bonds", "notes_on_the_results": {"doubts": ["At 250 °C its product mostly falls back."]}}]}}, "inhibitor_layers": {"TiN(100)": {"form": "a layer of C₅HO₂F₆ from Hhfac, held by O–Ti bonds (Hhfac → C₅HO₂F₆* + ½ H₂)", "doubts": ["Some of these results are doubtful; see the notes after them."], "molecules_in_the_cell": 5, "molecules_per_nm2": 2.8, "height_Å": 5.3, "bonds_to_the_face": {"O–Ti": {"for_each_molecule": 2.0, "mean_Å": 1.95}, "F–Ti": {"for_each_molecule": 0.2, "mean_Å": 2.37}}, "share_of_the_face_hidden_from_above": 0.97, "widest_opening_from_above_Å": 1.1, "widest_opening_with_one_missing_Å": 2.9, "energy_of_adding_the_first_eV": {"r²SCAN+rVV10": -3.36, "rev-vdW-DF2": -2.62, "optB88-vdW": -3.01, "spread": "0.74 eV (22%)"}, "loss_by_H₂": {"equation": "C₅HF₆O₂* + H₂ → Hhfac + H*", "doubts": ["Some of these results are doubtful; see the notes after them."], "reaction_energy_with_the_by_product_in_the_gas_eV": {"r²SCAN+rVV10": 2.77, "rev-vdW-DF2": 2.21, "optB88-vdW": 2.76, "spread": "0.56 eV (20%)"}, "vibrations": "calculated", "log10_rate_per_molecule_per_second": {"r²SCAN+rVV10": [-23.2, -16.7, -12.4], "rev-vdW-DF2": [-16.5, -11.6, -8.9], "optB88-vdW": [-23.0, -16.6, -12.3], "spread": [6.7, 3.5]}, "notes_on_the_results": {"doubts": ["Its saddle is DFT's version of a proposed path's top, and wasn't joined to the reactants and the product, so a higher one may lie on the way.", "The layer is crowded, in that its weakest molecule gains 1.2 eV less than a lone one in r²SCAN+rVV10. Any one molecule's loss can relieve that, so a fast loss may only thin the layer."]}}, "notes_on_the_results": {"doubts": ["The program warned of the cell with 6 molecules (density in vacuum)."]}}, "SiO₂": {"form": "a layer of C₅HO₂F₆ from Hhfac, held by O–Si bonds, in place of some of the face's OH (Hhfac + OH* → C₅HO₂F₆* + H₂O)", "molecules_in_the_cell": 4, "molecules_per_nm2": 2.8, "bonds_to_the_face": {"O–Si": {"for_each_molecule": 1.0, "mean_Å": 1.66}}, "hydrogen_bonds": {"the face's O–H to its O": {"for_each_molecule": 0.5, "mean_Å": 1.79}}, "share_of_the_face_hidden_from_above": 0.89, "widest_opening_from_above_Å": 2.5, "widest_opening_with_one_missing_Å": 3.8, "face's_protons_left_in_the_cell": {"O–H": 2}, "energy_of_adding_the_first_eV": {"r²SCAN+rVV10": 0.0, "rev-vdW-DF2": 0.1, "optB88-vdW": -0.19, "HSE06-D3(BJ)": 0.01, "ωB97M-V": -0.12, "spread": "0.29 eV"}, "notes_on_the_results": {"doubts": ["By r²SCAN+rVV10 this form wouldn't be taken up in 100 s at 100 Pa and then stay for a second, between 100 and 300 °C, so the layer may not form.", "At 200 °C, with the inhibitor at 100 Pa and what it gives off at 0.1 Pa, this layer's free energy is about 0.9 eV a cell above that of a layer of 1 molecule, by r²SCAN+rVV10 and a lone molecule's thermal terms. So it would fill only with more of the inhibitor, or less of that gas."]}}}, "precursor_on_a_full_layer": {"TiN(100)": {"cell": "1.78 nm², with 230 atoms in the slab and its layer, 2×2 k-points and a cutoff of 570 eV", "not_searched": ["The clean face's reaction Ru(tmm)(CO)₃ → C₇H₅O₃Ru* + H*, by C–H scission, with the H going to the face's N wasn't searched here.", "The clean face's reaction Ru(tmm)(CO)₃ → RuC₇H₆O₃*, with new covalent bonds wasn't searched here."], "whole_molecule": {"held_by": "no bond or hydrogen bond, going by distances", "shortest_distances_Å": {"its O to an inhibitor's H": 2.42}, "height_of_its_Ru_above_the_undisturbed_layer's_highest_heavy_atom_Å": 2.5, "bader_charge_of_the_bound_molecule_e": 0.02, "binding_energy_eV": {"r²SCAN+rVV10": -0.46, "rev-vdW-DF2": -0.35, "optB88-vdW": -0.56, "spread": "0.21 eV (46%)"}, "vibrations": "estimated", "desorption": {"log10_rate_constant_per_second": {"r²SCAN+rVV10": ["at once", "at once", "at once"], "rev-vdW-DF2": ["at once", "at once", "at once"], "optB88-vdW": [12.2, "at once", "at once"]}}}}, "SiO₂": "It wasn't calculated, since this layer isn't shown to stay at any of these temperatures, by any of the methods."}, "precursor_on_a_layer_with_one_molecule_missing": {"TiN(100)": {"cell": "1.78 nm², with 216 atoms in the slab and its layer, 2×2 k-points and a cutoff of 570 eV", "not_searched": ["The clean face's reaction Ru(tmm)(CO)₃ → C₇H₅O₃Ru* + H*, by C–H scission, with the H going to the face's N wasn't searched here.", "The clean face's reaction Ru(tmm)(CO)₃ → RuC₇H₆O₃*, with new covalent bonds wasn't searched here."], "whole_molecule": {"held_by": "no bond or hydrogen bond, going by distances", "shortest_distances_Å": {"its O to the face's Ti": 2.62}, "height_of_its_Ru_above_the_undisturbed_layer's_highest_heavy_atom_Å": 0.2, "bader_charge_of_the_bound_molecule_e": 0.03, "binding_energy_eV": {"r²SCAN+rVV10": -0.82, "rev-vdW-DF2": -0.42, "optB88-vdW": -0.8, "spread": "0.40 eV (49%)"}, "vibrations": "estimated", "desorption": {"log10_prefactor_per_second_at_250_C": 17.6, "log10_rate_constant_per_second": {"r²SCAN+rVV10": [9.1, 10.7, 11.8], "rev-vdW-DF2": ["at once", "at once", "at once"], "optB88-vdW": [9.3, 10.9, 12.0]}}}, "fastest_reaction_by_r²SCAN+rVV10_at_250_C": {"equation": "Ru(tmm)(CO)₃ → Ru(tmm)(CO)₂* + CO*", "doubts": ["Some of these results are doubtful; see the notes after them."], "sort": "scission of its Ru–CO bond", "lengths_at_its_top_Å": {"Ru–C, parting": 2.44}, "reaction_energy_eV": {"r²SCAN+rVV10": 0.29, "rev-vdW-DF2": 0.87, "optB88-vdW": 0.35, "spread": "0.58 eV (200%)"}, "vibrations": "estimated", "log10_prefactor_per_second_at_250_C": 11.6, "notes_on_the_results": {"doubts": ["By r²SCAN+rVV10 at 250 °C its product mostly falls back, so its rate rests on the assumed further step, and would be higher if that is quicker, as when its parts move apart on the metal or one of them desorbs.", "The search moved inhibitors by up to 3.5 Å across the face, and the energies include that. No barrier to those moves was calculated, so the layer may block more than this shows."]}}}, "SiO₂": "It wasn't calculated, since this layer isn't shown to stay at any of these temperatures, by any of the methods."}, "comparison": {"about": "These are calculated steps on ideal slabs, and no forecast of whether or where a film grows, even where the methods agree. A rule that we built on such steps called 22 of 50 published cases of selective deposition rightly (44%), where always saying “no selectivity” gets 25. What follows comes from the same states as the rates above. The precursor's uptake is how often an empty site gains it for at least a second. Where the bound molecule stays that long, every collision is assumed to count, less any that a calculated saddle before that state turns back. Otherwise it's the collisions times the chance of its likeliest reaction that leaves its central atom there. It has a range where a product can fall back or carry that atom off, or where the whole molecule, if it ignored its neighbours, would fill most sites but leaves within a second, as the further step that uses that state up takes a second or no time. Where r²SCAN+rVV10 has a by-product leave within that second, its calculated exit is the further step, and gives no range. By our own criterion the inhibitor stays where a lone molecule takes the layer's form within 100 s at 100 Pa, and then can't return to the gas within a second. A form that loses an H to a metal, or an acidic one to a bare metallic nitride's N or a metal's adsorbed O (whose hop to the metal is assumed), stays instead unless it's over 0.2 eV uphill in free energy, with that H adsorbed or gone as H₂ at 0.1 Pa, and always where we lack the H's energy. The layer is then taken to be complete, unless heat removes one of its molecules, or takes one over the top of a scission on a metal (other than a β hydrogen's), within a second, which may only thin it, and the precursor then has no rate. Nor has it where a form that wouldn't last crosses such a top, or loses one of two fragments other than H, sooner than it returns to the gas. Otherwise, where no form stays the surface is taken to be clean, though a few molecules may still break there, and where only another form does, whose layer wasn't calculated, the precursor has no rate. A layer is full by our own cut-off on what a further molecule gains, and a missing molecule's site is as it was before the inhibitor came. Further bonds, cross-links and reactions of a molecule's leftover ligands are left out, and only a few sorts of loss were searched. A form that has given off a by-product is assumed not to return, though on a hydroxylated oxide it might, by taking a neighbouring OH's proton.", "the_inhibitor's_fate": {"TiN(100)": {"note": "These leave out its decomposition, which has no calculated rate.", "r²SCAN+rVV10": ["stays unless it decomposes", "stays unless it decomposes", "stays unless it decomposes"], "rev-vdW-DF2": ["stays unless it decomposes", "stays unless it decomposes", "stays unless it decomposes"], "optB88-vdW": ["stays unless it decomposes", "stays unless it decomposes", "stays unless it decomposes"]}, "SiO₂": {"r²SCAN+rVV10": ["reacts too slowly to stay", "reacts too slowly to stay", "reacts too slowly to stay"], "rev-vdW-DF2": ["reacts too slowly to stay", "reacts too slowly to stay", "reacts too slowly to stay"], "optB88-vdW": ["reacts too slowly to stay", "reacts too slowly to stay", "reacts too slowly to stay"], "HSE06-D3(BJ)": ["reacts too slowly to stay", "reacts too slowly to stay", "reacts too slowly to stay"], "ωB97M-V": ["reacts too slowly to stay", "reacts too slowly to stay", "reacts too slowly to stay"]}}, "log10_of_the_precursor's_uptake_on_TiN(100)_over_that_on_SiO₂": {"without the inhibitor": {"r²SCAN+rVV10": [7.6, "6.8 to 8.0", "3.2 to 9.5"], "rev-vdW-DF2": ["5.3 to 7.1", "2.6 to 7.3", "0.3 to 8.0"], "optB88-vdW": [4.2, "1.8 to 5.7", "-0.4 to 6.8"], "spread": [3.4, 5.0, 3.6]}}, "at_250_C": {"the inhibitor": "By r²SCAN+rVV10, on TiN(100) the inhibitor stays unless it decomposes, and on SiO₂ it reacts too slowly to stay. On TiN(100) no rate is given for the layer's loss by heat. On SiO₂ the inhibitor would react in about 10^4.7 s, so a longer dose or a slightly lower barrier would leave some of it.", "without the inhibitor": "By r²SCAN+rVV10, on TiN(100) the precursor is taken up by reacting (Ru(tmm)(CO)₃ → Ru(tmm)(CO)₂* + CO*), at about 10^3 s⁻¹, or at about 10^4 s⁻¹ if the product of another path (Ru(tmm)(CO)₃ → RuC₇H₆O₃*, with new covalent bonds), which can fall back, is used up at once. On SiO₂ the precursor is taken up by reacting (O–H* + Ru(tmm)(CO)₃ → O–Ru(CO)₃(tmm·H)*), at about 10^-4 s⁻¹. Its calculated uptake is at least tenfold faster on TiN(100) by all 3 methods."}}, "run_times": {"about": "Measured hours of all the calculations that this pair draws on, most of which other records share. A card is a GPU.", "programs": ["dft", "dft", "PET-MAD-S 1.6.0", "dft-python", "simple-dftd3 1.7"], "r²SCAN+rVV10": {"core_hours": 3108.37}, "rev-vdW-DF2": {"core_hours": 171.34}, "optB88-vdW": {"core_hours": 210.27}, "HSE06-D3(BJ)": {"core_hours": 1.35, "card_hours": 0.13}, "ωB97M-V": {"core_hours": 4.9, "card_hours": 0.32}, "searches, and other runs": {"core_hours": 665.02, "card_hours": 0.28}}}